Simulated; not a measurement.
{"material": "amorphous Ta₀.₇In₀.₃O₂.₂ on GaN", "family": "amorphous insulators on GaN and silicon carbide", "design": {"channel": "GaN", "host": "Ta", "guest": "In", "share": 0.3, "nitrogen": 0}, "what": "one periodic stack of amorphous Ta₀.₇In₀.₃O₂.₂ and GaN(0001), with two interfaces", "formula": "Ga120In10Ta24H18N120O84", "method": "Quenched from the melt with the learned potential PET-MAD, and partly relaxed in r²SCAN with the channel's inner planes held. The barriers use this stack's line-up, HSE06 edges for the channel, and dielectric-dependent PBE0 edges for the vibrating glass. The channel is two mirrored halves, whose backs are capped with hydrogen and face each other across a gap.", "check_against_measurements": {"summary": "Barriers for holes were compared with 18 photoemission values from three groups, mostly of simple oxides on GaN. A change of insulator within one group's values was 0.63 eV off, against 1.03 eV for predicting no change, but among the metal oxides alone it was hardly better than predicting no change. Barriers for electrons failed the same check (1.6 eV off, no better than no change), and oxynitrides, the interface's own dipole and the other properties are unchecked.", "properties": {"barrier for holes": {"bar": "missed, with an error in a change of 0.63 eV, where 0.5 was allowed and predicting no change gives 1.03", "least_change_taken_as_resolved": "0.65 eV"}}, "failed": {"barrier for electrons": "an error in a change of 1.63 eV, against a bar of 0.50 and 1.60 for predicting no change"}}, "known_limit": "Against 12 measured cases on GaN and SiC, ten of this method's conduction edges were within about 0.8 eV, as often high as low. MgO's was about 3 eV too low, and that of an oxide of Al and Ti 1.5 eV too high. So a change in the barrier for electrons between insulators was no better than predicting none.", "caveats": ["By our own rule, a cell is partly crystallised if its cations' strongest Bragg peak is over half a perfect crystal's. Glassy ones have 0.15 to 0.4 of it, and some lie between.", "The hybrid's gaps of these glasses can miss those of real films by about 2 eV either way. Silica's is 9.9 eV against a measured 8.9 (Afanas'ev and Stesmans, 2000), and MgO's barriers on GaN are 2.3 eV for holes and 0.1 for electrons, against a measured 1.2 and 2.8 (Supardan and colleagues, 2019)."], "against_photoemission": "This very pair wasn't compared. In the check's Ta₂O₅ on GaN, the insulator's conduction edge over the channel's valence edge is 0.78 eV above one group's measured value, and the barrier for holes is 0.44 eV above one group's measured value. This design may miss by another amount.", "quench_ps": 13.8, "partly_crystallised": false, "strongest_bragg_peak_of_the_cations": 0.285, "barriers_ev": {"electrons": 0.983, "holes": 1.275}, "r2scan_gap_at_one_k_point_ev": 2.358, "largest_force_left_ev_angstrom": 0.09, "structure_from_learned_potential": {"lattice_angstrom": [[9.567, 5.524, 0.0], [-9.567, 5.524, 0.0], [0.0, 0.0, 45.76]], "sites_fractional": [["Ga", 0.9972, 0.5005, 0.6118], ["Ga", 0.1677, 0.8332, 0.6117], ["Ga", 0.9994, 0.9971, 0.6132], ["Ga", 0.1632, 0.3327, 0.6144], ["Ga", 0.3341, 0.6657, 0.6137], ["Ga", 0.3324, 0.1722, 0.6163], ["Ga", 0.5013, 0.5009, 0.616], ["Ga", 0.6638, 0.8306, 0.611], ["Ga", 0.4996, 0.0007, 0.6118], ["Ga", 0.6699, 0.3368, 0.6139], ["Ga", 0.8318, 0.6674, 0.6101], ["Ga", 0.8324, 0.1658, 0.6113], ["N", 0.1669, 0.6643, 0.5988], ["N", 0.3341, 0.0065, 0.5999], ["N", 0.1651, 0.1665, 0.6002], ["N", 0.3332, 0.4978, 0.6005], ["N", 0.4974, 0.833, 0.5979], ["N", 0.5012, 0.3348, 0.6007], ["N", 0.6627, 0.6643, 0.5984], ["N", 0.8339, 0.9985, 0.5988], ["N", 0.6659, 0.169, 0.599], ["N", 0.8317, 0.4997, 0.5976], ["N", 0.0015, 0.8332, 0.5983], ["N", 0.9987, 0.3336, 0.5988], ["Ga", 0.1671, 0.6661, 0.5564], ["Ga", 0.3337, 0.002, 0.5569], ["Ga", 0.167, 0.1669, 0.5573], ["Ga", 0.3337, 0.4996, 0.5574], ["Ga", 0.4991, 0.833, 0.556], ["Ga", 0.5, 0.3336, 0.5576], ["Ga", 0.6651, 0.6654, 0.5561], ["Ga", 0.8338, 0.9997, 0.5562], ["Ga", 0.6664, 0.1675, 0.5564], ["Ga", 0.8328, 0.4992, 0.5558], ["Ga", 0.0005, 0.8336, 0.556], ["Ga", 0.0005, 0.3336, 0.5564], ["N", 0.0, 0.5, 0.5424], ["N", 0.1667, 0.8333, 0.5424], ["N", 0.0, 0.0, 0.5424], ["N", 0.1667, 0.3333, 0.5424], ["N", 0.3333, 0.6667, 0.5424], ["N", 0.3333, 0.1667, 0.5424], ["N", 0.5, 0.5, 0.5424], ["N", 0.6667, 0.8333, 0.5424], ["N", 0.5, 0.0, 0.5424], ["N", 0.6667, 0.3333, 0.5424], ["N", 0.8333, 0.6667, 0.5424], ["N", 0.8333, 0.1667, 0.5424], ["Ga", 0.0, 0.5, 0.4996], ["Ga", 0.1667, 0.8333, 0.4996], ["Ga", 0.0, 0.0, 0.4996], ["Ga", 0.1667, 0.3333, 0.4996], ["Ga", 0.3333, 0.6667, 0.4996], ["Ga", 0.3333, 0.1667, 0.4996], ["Ga", 0.5, 0.5, 0.4996], ["Ga", 0.6667, 0.8333, 0.4996], ["Ga", 0.5, 0.0, 0.4996], ["Ga", 0.6667, 0.3333, 0.4996], ["Ga", 0.8333, 0.6667, 0.4996], ["Ga", 0.8333, 0.1667, 0.4996], ["N", 0.1667, 0.6667, 0.4856], ["N", 0.3333, 1.0, 0.4856], ["N", 0.1667, 0.1667, 0.4856], ["N", 0.3333, 0.5, 0.4856], ["N", 0.5, 0.8333, 0.4856], ["N", 0.5, 0.3333, 0.4856], ["N", 0.6667, 0.6667, 0.4856], ["N", 0.8333, 1.0, 0.4856], ["N", 0.6667, 0.1667, 0.4856], ["N", 0.8333, 0.5, 0.4856], ["N", 0.0, 0.8333, 0.4856], ["N", 1.0, 0.3333, 0.4856], ["Ga", 0.1667, 0.6667, 0.4429], ["Ga", 0.3333, 1.0, 0.4429], ["Ga", 0.1667, 0.1667, 0.4429], ["Ga", 0.3333, 0.5, 0.4429], ["Ga", 0.5, 0.8333, 0.4429], ["Ga", 0.5, 0.3333, 0.4429], ["Ga", 0.6667, 0.6667, 0.4429], ["Ga", 0.8333, 1.0, 0.4429], ["Ga", 0.6667, 0.1667, 0.4429], ["Ga", 0.8333, 0.5, 0.4429], ["Ga", 0.0, 0.8333, 0.4429], ["Ga", 1.0, 0.3333, 0.4429], ["N", 0.0, 0.5, 0.4289], ["N", 0.1667, 0.8333, 0.4289], ["N", 0.0, 0.0, 0.4289], ["N", 0.1667, 0.3333, 0.4289], ["N", 0.3333, 0.6667, 0.4289], ["N", 0.3333, 0.1667, 0.4289], ["N", 0.5, 0.5, 0.4289], ["N", 0.6667, 0.8333, 0.4289], ["N", 0.5, 0.0, 0.4289], ["N", 0.6667, 0.3333, 0.4289], ["N", 0.8333, 0.6667, 0.4289], ["N", 0.8333, 0.1667, 0.4289], ["Ga", 0.0, 0.5, 0.3861], ["Ga", 0.1667, 0.8333, 0.3861], ["Ga", 0.0, 0.0, 0.3861], ["Ga", 0.1667, 0.3333, 0.3861], ["Ga", 0.3333, 0.6667, 0.3861], ["Ga", 0.3333, 0.1667, 0.3861], ["Ga", 0.5, 0.5, 0.3861], ["Ga", 0.6667, 0.8333, 0.3861], ["Ga", 0.5, 0.0, 0.3861], ["Ga", 0.6667, 0.3333, 0.3861], ["Ga", 0.8333, 0.6667, 0.3861], ["Ga", 0.8333, 0.1667, 0.3861], ["N", 0.1667, 0.6667, 0.3721], ["N", 0.3333, 1.0, 0.3721], ["N", 0.1667, 0.1667, 0.3721], ["N", 0.3333, 0.5, 0.3721], ["N", 0.5, 0.8333, 0.3721], ["N", 0.5, 0.3333, 0.3721], ["N", 0.6667, 0.6667, 0.3721], ["N", 0.8333, 1.0, 0.3721], ["N", 0.6667, 0.1667, 0.3721], ["N", 0.8333, 0.5, 0.3721], ["N", 0.0, 0.8333, 0.3721], ["N", 1.0, 0.3333, 0.3721], ["H", 0.3333, 1.0, 0.3498], ["H", 0.1667, 0.1667, 0.3498], ["H", 0.3333, 0.5, 0.3498], ["H", 0.5, 0.8333, 0.3498], ["H", 0.6667, 0.6667, 0.3498], ["H", 0.6667, 0.1667, 0.3498], ["H", 0.8333, 0.5, 0.3498], ["H", 0.0, 0.8333, 0.3498], ["H", 1.0, 0.3333, 0.3498], ["Ga", 0.9952, 0.4974, 0.001], ["Ga", 0.1625, 0.8378, 0.9994], ["Ga", 0.9946, 0.9971, 0.0014], ["Ga", 0.162, 0.3305, 0.0011], ["Ga", 0.3233, 0.6627, 0.998], ["Ga", 0.3309, 0.1689, 0.0032], ["Ga", 0.4939, 0.497, 0.0], ["Ga", 0.6581, 0.83, 0.0023], ["Ga", 0.4928, 0.0023, 0.0001], ["Ga", 0.663, 0.3366, 0.9968], ["Ga", 0.828, 0.6656, 0.999], ["Ga", 0.8277, 0.1659, 0.0013], ["N", 0.1616, 0.669, 0.0131], ["N", 0.3279, 0.0006, 0.0156], ["N", 0.1606, 0.164, 0.0147], ["N", 0.3288, 0.4995, 0.014], ["N", 0.4903, 0.8321, 0.0131], ["N", 0.4992, 0.3351, 0.0146], ["N", 0.66, 0.6637, 0.0141], ["N", 0.8266, 0.9974, 0.015], ["N", 0.6617, 0.1697, 0.0129], ["N", 0.8295, 0.4995, 0.0133], ["N", 0.9934, 0.8303, 0.0139], ["N", 0.9958, 0.3297, 0.0149], ["Ga", 0.1665, 0.6675, 0.0561], ["Ga", 0.3325, 0.9996, 0.0573], ["Ga", 0.1657, 0.1664, 0.0572], ["Ga", 0.3333, 0.5005, 0.0565], ["Ga", 0.4979, 0.833, 0.0563], ["Ga", 0.5013, 0.3342, 0.0568], ["Ga", 0.6662, 0.6659, 0.0567], ["Ga", 0.8327, 0.9999, 0.0572], ["Ga", 0.6658, 0.1678, 0.0561], ["Ga", 0.8324, 0.4996, 0.0561], ["Ga", 0.9992, 0.8324, 0.0565], ["Ga", 0.9997, 0.3328, 0.0571], ["N", 0.0, 0.5, 0.0707], ["N", 0.1667, 0.8333, 0.0707], ["N", 0.0, 0.0, 0.0707], ["N", 0.1667, 0.3333, 0.0707], ["N", 0.3333, 0.6667, 0.0707], ["N", 0.3333, 0.1667, 0.0707], ["N", 0.5, 0.5, 0.0707], ["N", 0.6667, 0.8333, 0.0707], ["N", 0.5, 0.0, 0.0707], ["N", 0.6667, 0.3333, 0.0707], ["N", 0.8333, 0.6667, 0.0707], ["N", 0.8333, 0.1667, 0.0707], ["Ga", 0.0, 0.5, 0.1135], ["Ga", 0.1667, 0.8333, 0.1135], ["Ga", 0.0, 0.0, 0.1135], ["Ga", 0.1667, 0.3333, 0.1135], ["Ga", 0.3333, 0.6667, 0.1135], ["Ga", 0.3333, 0.1667, 0.1135], ["Ga", 0.5, 0.5, 0.1135], ["Ga", 0.6667, 0.8333, 0.1135], ["Ga", 0.5, 0.0, 0.1135], ["Ga", 0.6667, 0.3333, 0.1135], ["Ga", 0.8333, 0.6667, 0.1135], ["Ga", 0.8333, 0.1667, 0.1135], ["N", 0.1667, 0.6667, 0.1275], ["N", 0.3333, 1.0, 0.1275], ["N", 0.1667, 0.1667, 0.1275], ["N", 0.3333, 0.5, 0.1275], ["N", 0.5, 0.8333, 0.1275], ["N", 0.5, 0.3333, 0.1275], ["N", 0.6667, 0.6667, 0.1275], ["N", 0.8333, 1.0, 0.1275], ["N", 0.6667, 0.1667, 0.1275], ["N", 0.8333, 0.5, 0.1275], ["N", 0.0, 0.8333, 0.1275], ["N", 1.0, 0.3333, 0.1275], ["Ga", 0.1667, 0.6667, 0.1703], ["Ga", 0.3333, 1.0, 0.1703], ["Ga", 0.1667, 0.1667, 0.1703], ["Ga", 0.3333, 0.5, 0.1703], ["Ga", 0.5, 0.8333, 0.1703], ["Ga", 0.5, 0.3333, 0.1703], ["Ga", 0.6667, 0.6667, 0.1703], ["Ga", 0.8333, 1.0, 0.1703], ["Ga", 0.6667, 0.1667, 0.1703], ["Ga", 0.8333, 0.5, 0.1703], ["Ga", 0.0, 0.8333, 0.1703], ["Ga", 1.0, 0.3333, 0.1703], ["N", 0.0, 0.5, 0.1843], ["N", 0.1667, 0.8333, 0.1843], ["N", 0.0, 0.0, 0.1843], ["N", 0.1667, 0.3333, 0.1843], ["N", 0.3333, 0.6667, 0.1843], ["N", 0.3333, 0.1667, 0.1843], ["N", 0.5, 0.5, 0.1843], ["N", 0.6667, 0.8333, 0.1843], ["N", 0.5, 0.0, 0.1843], ["N", 0.6667, 0.3333, 0.1843], ["N", 0.8333, 0.6667, 0.1843], ["N", 0.8333, 0.1667, 0.1843], ["Ga", 0.0, 0.5, 0.227], ["Ga", 0.1667, 0.8333, 0.227], ["Ga", 0.0, 0.0, 0.227], ["Ga", 0.1667, 0.3333, 0.227], ["Ga", 0.3333, 0.6667, 0.227], ["Ga", 0.3333, 0.1667, 0.227], ["Ga", 0.5, 0.5, 0.227], ["Ga", 0.6667, 0.8333, 0.227], ["Ga", 0.5, 0.0, 0.227], ["Ga", 0.6667, 0.3333, 0.227], ["Ga", 0.8333, 0.6667, 0.227], ["Ga", 0.8333, 0.1667, 0.227], ["N", 0.1667, 0.6667, 0.241], ["N", 0.3333, 1.0, 0.241], ["N", 0.1667, 0.1667, 0.241], ["N", 0.3333, 0.5, 0.241], ["N", 0.5, 0.8333, 0.241], ["N", 0.5, 0.3333, 0.241], ["N", 0.6667, 0.6667, 0.241], ["N", 0.8333, 1.0, 0.241], ["N", 0.6667, 0.1667, 0.241], ["N", 0.8333, 0.5, 0.241], ["N", 0.0, 0.8333, 0.241], ["N", 1.0, 0.3333, 0.241], ["H", 0.3333, 1.0, 0.2633], ["H", 0.1667, 0.1667, 0.2633], ["H", 0.3333, 0.5, 0.2633], ["H", 0.5, 0.8333, 0.2633], ["H", 0.6667, 0.6667, 0.2633], ["H", 0.6667, 0.1667, 0.2633], ["H", 0.8333, 0.5, 0.2633], ["H", 0.0, 0.8333, 0.2633], ["H", 1.0, 0.3333, 0.2633], ["O", 0.4474, 0.1985, 0.8014], ["In", 0.3774, 0.2299, 0.8716], ["Ta", 0.8379, 0.5358, 0.6763], ["In", 0.7909, 0.9011, 0.8143], ["O", 0.6909, 0.1378, 0.8865], ["O", 0.9402, 0.9536, 0.7339], ["O", 0.0843, 0.2972, 0.8122], ["O", 0.1509, 0.841, 0.7423], ["O", 0.3517, 0.9781, 0.6987], ["O", 0.0028, 0.4607, 0.9625], ["Ta", 0.3282, 0.8245, 0.6762], ["Ta", 0.151, 0.729, 0.8839], ["Ta", 0.4957, 0.0704, 0.8182], ["O", 0.4846, 0.4837, 0.9587], ["O", 0.5085, 0.6757, 0.857], ["O", 0.9669, 0.9925, 0.9613], ["O", 0.042, 0.8093, 0.8092], ["O", 0.2442, 0.1967, 0.8351], ["O", 0.1325, 0.3247, 0.6541], ["In", 0.2735, 0.4961, 0.7476], ["O", 0.326, 0.7868, 0.8649], ["O", 0.335, 0.1931, 0.9625], ["O", 0.6465, 0.071, 0.792], ["O", 0.1067, 0.5832, 0.909], ["O", 0.3009, 0.6336, 0.9581], ["Ta", 0.4882, 0.9877, 0.8866], ["O", 0.9597, 0.7312, 0.6966], ["O", 0.409, 0.2346, 0.7194], ["O", 0.8838, 0.2131, 0.7593], ["O", 0.4482, 0.0099, 0.7514], ["O", 0.8132, 0.152, 0.6516], ["In", 0.014, 0.88, 0.7688], ["O", 0.6546, 0.8297, 0.6509], ["O", 0.6274, 0.6647, 0.915], ["O", 0.688, 0.94, 0.7496], ["O", 0.4069, 0.0702, 0.8542], ["O", 0.0264, 0.7924, 0.8751], ["O", 0.5766, 0.8102, 0.8027], ["Ta", 0.0577, 0.6385, 0.7311], ["O", 0.5131, 0.9871, 0.6523], ["O", 0.1762, 0.8939, 0.9609], ["O", 0.9409, 0.4288, 0.8019], ["O", 0.7859, 0.7622, 0.7764], ["O", 0.8097, 0.1341, 0.9612], ["O", 0.5177, 0.8741, 0.9111], ["O", 0.7405, 0.1203, 0.7057], ["Ta", 0.8568, 0.075, 0.7297], ["In", 0.9684, 0.3282, 0.6773], ["O", 0.8192, 0.9522, 0.6919], ["O", 0.6964, 0.3481, 0.7692], ["In", 0.4909, 0.6417, 0.6848], ["O", 0.5292, 0.4091, 0.8452], ["O", 0.7864, 0.533, 0.8212], ["O", 0.2074, 0.6914, 0.7033], ["O", 0.2726, 0.3489, 0.7741], ["O", 0.9395, 0.4769, 0.7056], ["O", 0.6532, 0.8339, 0.9612], ["Ta", 0.9757, 0.9104, 0.6915], ["O", 0.6237, 0.6653, 0.7227], ["Ta", 0.3257, 0.0345, 0.9392], ["O", 0.1557, 0.0459, 0.7032], ["Ta", 0.0761, 0.4453, 0.8281], ["Ta", 0.7869, 0.2677, 0.7852], ["O", 0.4846, 0.3892, 0.9071], ["Ta", 0.6681, 0.9828, 0.6736], ["O", 0.3369, 0.2086, 0.6563], ["O", 0.3262, 0.4609, 0.7065], ["O", 0.9847, 0.3454, 0.8614], ["O", 0.8917, 0.628, 0.7501], ["O", 0.2472, 0.1608, 0.9111], ["O", 0.4722, 0.1296, 0.908], ["Ta", 0.6758, 0.5212, 0.9338], ["Ta", 0.6047, 0.3886, 0.8088], ["O", 0.176, 0.3309, 0.9602], ["Ta", 0.8636, 0.1612, 0.8788], ["In", 0.2161, 0.2566, 0.6874], ["Ta", 0.3279, 0.3322, 0.9334], ["O", 0.6972, 0.4862, 0.7056], ["O", 0.4591, 0.023, 0.9614], ["Ta", 0.8154, 0.9874, 0.944], ["O", 0.2, 0.828, 0.6506], ["O", 0.6782, 0.2589, 0.8236], ["In", 0.5173, 0.3381, 0.6811], ["O", 0.004, 0.969, 0.653], ["O", 0.5102, 0.8424, 0.6967], ["O", 0.8244, 0.6551, 0.6498], ["O", 0.5753, 0.4915, 0.7785], ["O", 0.986, 0.0308, 0.7949], ["O", 0.3896, 0.8842, 0.8024], ["O", 0.2675, 0.5893, 0.8222], ["Ta", 0.3146, 0.0496, 0.7332], ["O", 0.5087, 0.5034, 0.6567], ["O", 0.1147, 0.5442, 0.7548], ["Ta", 0.7073, 0.6109, 0.75], ["Ta", 0.5131, 0.8875, 0.7664], ["O", 0.7984, 0.7574, 0.8449], ["Ta", 0.9352, 0.6982, 0.838], ["Ta", 0.1758, 0.1926, 0.7982], ["O", 0.9884, 0.2828, 0.9138], ["Ta", 0.1098, 0.4411, 0.934], ["O", 0.2159, 0.0782, 0.7678], ["O", 0.8433, 0.062, 0.8453], ["O", 0.4041, 0.7085, 0.7546], ["O", 0.9639, 0.4875, 0.6518], ["O", 0.6618, 0.3725, 0.9575], ["O", 0.2897, 0.4671, 0.9145], ["In", 0.471, 0.6882, 0.9319], ["O", 0.2746, 0.8909, 0.9073], ["O", 0.5533, 0.9608, 0.847], ["O", 0.0555, 0.6112, 0.8484], ["O", 0.8453, 0.0091, 0.9039], ["In", 0.635, 0.5983, 0.8723], ["O", 0.3516, 0.6793, 0.6539], ["O", 0.0265, 0.2267, 0.7093], ["Ta", 0.4364, 0.7544, 0.8335], ["O", 0.7641, 0.5407, 0.8981], ["O", 0.6864, 0.3613, 0.6553], ["O", 0.8044, 0.6581, 0.9593]]}, "structure_after_r2scan": {"lattice_angstrom": [[9.567, 5.524, 0.0], [-9.567, 5.524, 0.0], [0.0, 0.0, 45.76]], "sites_fractional": [["Ga", 0.9997, 0.5013, 0.6114], ["Ga", 0.1711, 0.8341, 0.6119], ["Ga", 0.0033, 0.9988, 0.6133], ["Ga", 0.1654, 0.3339, 0.6138], ["Ga", 0.3375, 0.666, 0.6133], ["Ga", 0.3359, 0.1735, 0.6161], ["Ga", 0.5042, 0.5016, 0.6158], ["Ga", 0.667, 0.832, 0.6107], ["Ga", 0.5032, 0.0014, 0.6121], ["Ga", 0.6727, 0.3384, 0.614], ["Ga", 0.8348, 0.6688, 0.6104], ["Ga", 0.8348, 0.1666, 0.6114], ["N", 0.1699, 0.6652, 0.5988], ["N", 0.3376, 0.0073, 0.6001], ["N", 0.1686, 0.168, 0.6001], ["N", 0.3361, 0.4983, 0.6003], ["N", 0.5004, 0.8341, 0.5979], ["N", 0.5042, 0.3359, 0.6006], ["N", 0.6659, 0.6653, 0.5984], ["N", 0.8376, 0.0001, 0.5988], ["N", 0.6686, 0.1703, 0.5992], ["N", 0.8341, 0.5011, 0.5977], ["N", 0.0048, 0.8345, 0.5985], ["N", 0.0005, 0.3342, 0.5986], ["Ga", 0.1674, 0.6663, 0.5563], ["Ga", 0.3343, 0.0022, 0.557], ["Ga", 0.1675, 0.1671, 0.5572], ["Ga", 0.3341, 0.4997, 0.5573], ["Ga", 0.4995, 0.8332, 0.5559], ["Ga", 0.5005, 0.3338, 0.5575], ["Ga", 0.6655, 0.6655, 0.5562], ["Ga", 0.8345, 0.0001, 0.5562], ["Ga", 0.6667, 0.1677, 0.5565], ["Ga", 0.8329, 0.4994, 0.5558], ["Ga", 0.0009, 0.8339, 0.5561], ["Ga", 0.0006, 0.3336, 0.5562], ["N", 0.0, 0.5, 0.5424], ["N", 0.1667, 0.8333, 0.5424], ["N", 0.0, 0.0, 0.5424], ["N", 0.1667, 0.3333, 0.5424], ["N", 0.3333, 0.6667, 0.5424], ["N", 0.3333, 0.1667, 0.5424], ["N", 0.5, 0.5, 0.5424], ["N", 0.6667, 0.8333, 0.5424], ["N", 0.5, 0.0, 0.5424], ["N", 0.6667, 0.3333, 0.5424], ["N", 0.8333, 0.6667, 0.5424], ["N", 0.8333, 0.1667, 0.5424], ["Ga", 0.0, 0.5, 0.4996], ["Ga", 0.1667, 0.8333, 0.4996], ["Ga", 0.0, 0.0, 0.4996], ["Ga", 0.1667, 0.3333, 0.4996], ["Ga", 0.3333, 0.6667, 0.4996], ["Ga", 0.3333, 0.1667, 0.4996], ["Ga", 0.5, 0.5, 0.4996], ["Ga", 0.6667, 0.8333, 0.4996], ["Ga", 0.5, 0.0, 0.4996], ["Ga", 0.6667, 0.3333, 0.4996], ["Ga", 0.8333, 0.6667, 0.4996], ["Ga", 0.8333, 0.1667, 0.4996], ["N", 0.1667, 0.6667, 0.4856], ["N", 0.3333, 1.0, 0.4856], ["N", 0.1667, 0.1667, 0.4856], ["N", 0.3333, 0.5, 0.4856], ["N", 0.5, 0.8333, 0.4856], ["N", 0.5, 0.3333, 0.4856], ["N", 0.6667, 0.6667, 0.4856], ["N", 0.8333, 1.0, 0.4856], ["N", 0.6667, 0.1667, 0.4856], ["N", 0.8333, 0.5, 0.4856], ["N", 0.0, 0.8333, 0.4856], ["N", 1.0, 0.3333, 0.4856], ["Ga", 0.1667, 0.6667, 0.4429], ["Ga", 0.3333, 1.0, 0.4429], ["Ga", 0.1667, 0.1667, 0.4429], ["Ga", 0.3333, 0.5, 0.4429], ["Ga", 0.5, 0.8333, 0.4429], ["Ga", 0.5, 0.3333, 0.4429], ["Ga", 0.6667, 0.6667, 0.4429], ["Ga", 0.8333, 1.0, 0.4429], ["Ga", 0.6667, 0.1667, 0.4429], ["Ga", 0.8333, 0.5, 0.4429], ["Ga", 0.0, 0.8333, 0.4429], ["Ga", 1.0, 0.3333, 0.4429], ["N", 0.0, 0.5, 0.4289], ["N", 0.1667, 0.8333, 0.4289], ["N", 0.0, 0.0, 0.4289], ["N", 0.1667, 0.3333, 0.4289], ["N", 0.3333, 0.6667, 0.4289], ["N", 0.3333, 0.1667, 0.4289], ["N", 0.5, 0.5, 0.4289], ["N", 0.6667, 0.8333, 0.4289], ["N", 0.5, 0.0, 0.4289], ["N", 0.6667, 0.3333, 0.4289], ["N", 0.8333, 0.6667, 0.4289], ["N", 0.8333, 0.1667, 0.4289], ["Ga", 0.0, 0.5, 0.3861], ["Ga", 0.1667, 0.8333, 0.3861], ["Ga", 0.0, 0.0, 0.3861], ["Ga", 0.1667, 0.3333, 0.3861], ["Ga", 0.3333, 0.6667, 0.3861], ["Ga", 0.3333, 0.1667, 0.3861], ["Ga", 0.5, 0.5, 0.3861], ["Ga", 0.6667, 0.8333, 0.3861], ["Ga", 0.5, 0.0, 0.3861], ["Ga", 0.6667, 0.3333, 0.3861], ["Ga", 0.8333, 0.6667, 0.3861], ["Ga", 0.8333, 0.1667, 0.3861], ["N", 0.1667, 0.6667, 0.3721], ["N", 0.3333, 1.0, 0.3721], ["N", 0.1667, 0.1667, 0.3721], ["N", 0.3333, 0.5, 0.3721], ["N", 0.5, 0.8333, 0.3721], ["N", 0.5, 0.3333, 0.3721], ["N", 0.6667, 0.6667, 0.3721], ["N", 0.8333, 1.0, 0.3721], ["N", 0.6667, 0.1667, 0.3721], ["N", 0.8333, 0.5, 0.3721], ["N", 0.0, 0.8333, 0.3721], ["N", 1.0, 0.3333, 0.3721], ["H", 0.3333, 1.0, 0.3498], ["H", 0.1667, 0.1667, 0.3498], ["H", 0.3333, 0.5, 0.3498], ["H", 0.5, 0.8333, 0.3498], ["H", 0.6667, 0.6667, 0.3498], ["H", 0.6667, 0.1667, 0.3498], ["H", 0.8333, 0.5, 0.3498], ["H", 0.0, 0.8333, 0.3498], ["H", 1.0, 0.3333, 0.3498], ["Ga", 0.9985, 0.497, 0.0008], ["Ga", 0.1657, 0.8378, 0.9991], ["Ga", 0.9975, 0.9972, 0.0015], ["Ga", 0.1659, 0.3306, 0.0012], ["Ga", 0.3271, 0.6625, 0.9978], ["Ga", 0.334, 0.1686, 0.0032], ["Ga", 0.4977, 0.4972, 0.0001], ["Ga", 0.6615, 0.8297, 0.0025], ["Ga", 0.4962, 0.002, 0.0003], ["Ga", 0.6661, 0.3361, 0.9973], ["Ga", 0.8317, 0.6653, 0.9993], ["Ga", 0.8302, 0.1651, 0.001], ["N", 0.165, 0.669, 0.0128], ["N", 0.331, 0.0006, 0.0154], ["N", 0.1639, 0.1639, 0.0147], ["N", 0.3323, 0.4996, 0.014], ["N", 0.4935, 0.8319, 0.013], ["N", 0.5021, 0.335, 0.0146], ["N", 0.6637, 0.6635, 0.0141], ["N", 0.8297, 0.9974, 0.0151], ["N", 0.6649, 0.1693, 0.0131], ["N", 0.8331, 0.4991, 0.0135], ["N", 0.9972, 0.8307, 0.0139], ["N", 0.9988, 0.329, 0.0147], ["Ga", 0.1669, 0.6676, 0.056], ["Ga", 0.3328, 0.9995, 0.0573], ["Ga", 0.1661, 0.1664, 0.0573], ["Ga", 0.3337, 0.5005, 0.0565], ["Ga", 0.4982, 0.8329, 0.0563], ["Ga", 0.5015, 0.3343, 0.0569], ["Ga", 0.6665, 0.6657, 0.0567], ["Ga", 0.8331, 1.0, 0.0573], ["Ga", 0.6663, 0.1678, 0.0561], ["Ga", 0.8329, 0.4996, 0.0562], ["Ga", 0.9997, 0.8324, 0.0565], ["Ga", 0.9999, 0.3326, 0.057], ["N", 0.0, 0.5, 0.0707], ["N", 0.1667, 0.8333, 0.0707], ["N", 0.0, 0.0, 0.0707], ["N", 0.1667, 0.3333, 0.0707], ["N", 0.3333, 0.6667, 0.0707], ["N", 0.3333, 0.1667, 0.0707], ["N", 0.5, 0.5, 0.0707], ["N", 0.6667, 0.8333, 0.0707], ["N", 0.5, 0.0, 0.0707], ["N", 0.6667, 0.3333, 0.0707], ["N", 0.8333, 0.6667, 0.0707], ["N", 0.8333, 0.1667, 0.0707], ["Ga", 0.0, 0.5, 0.1135], ["Ga", 0.1667, 0.8333, 0.1135], ["Ga", 0.0, 0.0, 0.1135], ["Ga", 0.1667, 0.3333, 0.1135], ["Ga", 0.3333, 0.6667, 0.1135], ["Ga", 0.3333, 0.1667, 0.1135], ["Ga", 0.5, 0.5, 0.1135], ["Ga", 0.6667, 0.8333, 0.1135], ["Ga", 0.5, 0.0, 0.1135], ["Ga", 0.6667, 0.3333, 0.1135], ["Ga", 0.8333, 0.6667, 0.1135], ["Ga", 0.8333, 0.1667, 0.1135], ["N", 0.1667, 0.6667, 0.1275], ["N", 0.3333, 1.0, 0.1275], ["N", 0.1667, 0.1667, 0.1275], ["N", 0.3333, 0.5, 0.1275], ["N", 0.5, 0.8333, 0.1275], ["N", 0.5, 0.3333, 0.1275], ["N", 0.6667, 0.6667, 0.1275], ["N", 0.8333, 1.0, 0.1275], ["N", 0.6667, 0.1667, 0.1275], ["N", 0.8333, 0.5, 0.1275], ["N", 0.0, 0.8333, 0.1275], ["N", 1.0, 0.3333, 0.1275], ["Ga", 0.1667, 0.6667, 0.1703], ["Ga", 0.3333, 1.0, 0.1703], ["Ga", 0.1667, 0.1667, 0.1703], ["Ga", 0.3333, 0.5, 0.1703], ["Ga", 0.5, 0.8333, 0.1703], ["Ga", 0.5, 0.3333, 0.1703], ["Ga", 0.6667, 0.6667, 0.1703], ["Ga", 0.8333, 1.0, 0.1703], ["Ga", 0.6667, 0.1667, 0.1703], ["Ga", 0.8333, 0.5, 0.1703], ["Ga", 0.0, 0.8333, 0.1703], ["Ga", 1.0, 0.3333, 0.1703], ["N", 0.0, 0.5, 0.1843], ["N", 0.1667, 0.8333, 0.1843], ["N", 0.0, 0.0, 0.1843], ["N", 0.1667, 0.3333, 0.1843], ["N", 0.3333, 0.6667, 0.1843], ["N", 0.3333, 0.1667, 0.1843], ["N", 0.5, 0.5, 0.1843], ["N", 0.6667, 0.8333, 0.1843], ["N", 0.5, 0.0, 0.1843], ["N", 0.6667, 0.3333, 0.1843], ["N", 0.8333, 0.6667, 0.1843], ["N", 0.8333, 0.1667, 0.1843], ["Ga", 0.0, 0.5, 0.227], ["Ga", 0.1667, 0.8333, 0.227], ["Ga", 0.0, 0.0, 0.227], ["Ga", 0.1667, 0.3333, 0.227], ["Ga", 0.3333, 0.6667, 0.227], ["Ga", 0.3333, 0.1667, 0.227], ["Ga", 0.5, 0.5, 0.227], ["Ga", 0.6667, 0.8333, 0.227], ["Ga", 0.5, 0.0, 0.227], ["Ga", 0.6667, 0.3333, 0.227], ["Ga", 0.8333, 0.6667, 0.227], ["Ga", 0.8333, 0.1667, 0.227], ["N", 0.1667, 0.6667, 0.241], ["N", 0.3333, 1.0, 0.241], ["N", 0.1667, 0.1667, 0.241], ["N", 0.3333, 0.5, 0.241], ["N", 0.5, 0.8333, 0.241], ["N", 0.5, 0.3333, 0.241], ["N", 0.6667, 0.6667, 0.241], ["N", 0.8333, 1.0, 0.241], ["N", 0.6667, 0.1667, 0.241], ["N", 0.8333, 0.5, 0.241], ["N", 0.0, 0.8333, 0.241], ["N", 1.0, 0.3333, 0.241], ["H", 0.3333, 1.0, 0.2633], ["H", 0.1667, 0.1667, 0.2633], ["H", 0.3333, 0.5, 0.2633], ["H", 0.5, 0.8333, 0.2633], ["H", 0.6667, 0.6667, 0.2633], ["H", 0.6667, 0.1667, 0.2633], ["H", 0.8333, 0.5, 0.2633], ["H", 0.0, 0.8333, 0.2633], ["H", 1.0, 0.3333, 0.2633], ["O", 0.4673, 0.1934, 0.8017], ["In", 0.3983, 0.2274, 0.8722], ["Ta", 0.8483, 0.5389, 0.6762], ["In", 0.8079, 0.8993, 0.8144], ["O", 0.7051, 0.137, 0.8867], ["O", 0.9551, 0.9527, 0.7336], ["O", 0.105, 0.2949, 0.8132], ["O", 0.1651, 0.8361, 0.7424], ["O", 0.3628, 0.9737, 0.6991], ["O", 0.0121, 0.4609, 0.9624], ["Ta", 0.3373, 0.8227, 0.6757], ["Ta", 0.1671, 0.7276, 0.8839], ["Ta", 0.5156, 0.0657, 0.819], ["O", 0.4944, 0.4852, 0.9587], ["O", 0.5252, 0.6703, 0.8579], ["O", 0.9717, 0.9914, 0.9614], ["O", 0.0599, 0.8063, 0.8087], ["O", 0.2634, 0.1925, 0.8359], ["O", 0.136, 0.3265, 0.6535], ["In", 0.2881, 0.4886, 0.7477], ["O", 0.3439, 0.7846, 0.8657], ["O", 0.3428, 0.1912, 0.9625], ["O", 0.6636, 0.0638, 0.7926], ["O", 0.1196, 0.5805, 0.9088], ["O", 0.3102, 0.6311, 0.9579], ["Ta", 0.504, 0.9849, 0.8873], ["O", 0.9741, 0.7333, 0.6965], ["O", 0.4343, 0.2312, 0.7205], ["O", 0.9043, 0.206, 0.7606], ["O", 0.4621, 0.0013, 0.7518], ["O", 0.8183, 0.1524, 0.6517], ["In", 0.0289, 0.8774, 0.7684], ["O", 0.6668, 0.8329, 0.6505], ["O", 0.6424, 0.6632, 0.9149], ["O", 0.7017, 0.9351, 0.7495], ["O", 0.4223, 0.0642, 0.8546], ["O", 0.0428, 0.7902, 0.8747], ["O", 0.5921, 0.8027, 0.8032], ["Ta", 0.072, 0.6349, 0.7312], ["O", 0.5221, 0.986, 0.6524], ["O", 0.1839, 0.8923, 0.9604], ["O", 0.9618, 0.4265, 0.8025], ["O", 0.8022, 0.7603, 0.776], ["O", 0.8138, 0.13, 0.961], ["O", 0.5356, 0.8732, 0.912], ["O", 0.7532, 0.118, 0.7063], ["Ta", 0.8697, 0.0717, 0.73], ["In", 0.9726, 0.3267, 0.6777], ["O", 0.831, 0.9507, 0.6918], ["O", 0.7175, 0.3381, 0.7696], ["In", 0.4987, 0.6395, 0.6854], ["O", 0.5503, 0.4063, 0.845], ["O", 0.8067, 0.5294, 0.8206], ["O", 0.2166, 0.6859, 0.7023], ["O", 0.2909, 0.3443, 0.7747], ["O", 0.9473, 0.476, 0.7053], ["O", 0.6593, 0.8292, 0.9615], ["Ta", 0.9915, 0.9128, 0.6912], ["O", 0.6272, 0.6602, 0.7238], ["Ta", 0.334, 0.0326, 0.939], ["O", 0.1718, 0.0477, 0.7033], ["Ta", 0.0955, 0.4431, 0.8289], ["Ta", 0.808, 0.261, 0.7867], ["O", 0.4969, 0.3876, 0.9078], ["Ta", 0.6779, 0.9814, 0.6739], ["O", 0.3463, 0.2123, 0.6562], ["O", 0.3385, 0.4515, 0.7062], ["O", 0.0027, 0.3435, 0.8621], ["O", 0.905, 0.6242, 0.7495], ["O", 0.2608, 0.1596, 0.911], ["O", 0.4841, 0.1282, 0.9078], ["Ta", 0.688, 0.5188, 0.934], ["Ta", 0.6248, 0.3837, 0.8088], ["O", 0.1868, 0.3304, 0.9605], ["Ta", 0.878, 0.1591, 0.8791], ["In", 0.2176, 0.2516, 0.6854], ["Ta", 0.338, 0.3304, 0.9335], ["O", 0.7094, 0.4916, 0.7061], ["O", 0.4676, 0.0221, 0.9613], ["Ta", 0.8197, 0.9835, 0.9439], ["O", 0.2094, 0.8281, 0.6504], ["O", 0.697, 0.2541, 0.8245], ["In", 0.5252, 0.343, 0.6819], ["O", 0.0216, 0.9797, 0.6531], ["O", 0.5192, 0.8394, 0.6967], ["O", 0.8377, 0.6622, 0.6501], ["O", 0.5953, 0.4845, 0.7781], ["O", 0.0048, 0.0291, 0.7956], ["O", 0.4078, 0.8788, 0.8033], ["O", 0.2872, 0.5863, 0.8226], ["Ta", 0.3328, 0.0485, 0.7338], ["O", 0.5185, 0.5063, 0.6564], ["O", 0.1276, 0.5355, 0.7539], ["Ta", 0.721, 0.6084, 0.7493], ["Ta", 0.5272, 0.8804, 0.7668], ["O", 0.8155, 0.7533, 0.8444], ["Ta", 0.9538, 0.6957, 0.8374], ["Ta", 0.1949, 0.1887, 0.799], ["O", 0.0008, 0.2804, 0.9145], ["Ta", 0.1206, 0.4406, 0.9344], ["O", 0.2321, 0.0745, 0.7681], ["O", 0.858, 0.0607, 0.8455], ["O", 0.416, 0.7016, 0.7549], ["O", 0.9687, 0.4874, 0.6515], ["O", 0.6681, 0.3689, 0.9579], ["O", 0.3002, 0.465, 0.9144], ["In", 0.4825, 0.6822, 0.9321], ["O", 0.2899, 0.8886, 0.9076], ["O", 0.5715, 0.9562, 0.848], ["O", 0.0751, 0.6102, 0.8482], ["O", 0.8572, 0.0066, 0.9039], ["In", 0.6547, 0.5969, 0.8723], ["O", 0.3623, 0.6793, 0.6534], ["O", 0.0365, 0.2259, 0.7088], ["Ta", 0.4542, 0.7503, 0.8344], ["O", 0.7772, 0.5349, 0.8986], ["O", 0.6928, 0.366, 0.6554], ["O", 0.8153, 0.6565, 0.9595]]}, "definitions": "The barrier for holes is the channel's valence edge less the insulator's, and that for electrons is the insulator's conduction edge less the channel's. By our own rule, the glass's valence edge passes over one filled level for every 20 anions, which in oxides usually puts it 0.2 to 0.7 eV under the highest, and with nitrogen can put it further. Its conduction edge passes over up to as many empty levels that are spread over fewer than ten atoms.", "run_times": ["r²SCAN and HSE06 on the channel's crystal (4 atoms): 11 s on 16 vCPUs (Intel Xeon).", "melt, quench and vibrations of the glass with PET-MAD, 6 runs (96 atoms): 2,368 to 2,606 s each on 4 vCPUs (AMD EPYC).", "r²SCAN relaxation of the glass in the DFT code, 6 runs (96 atoms): 243 to 528 s each on 16 vCPUs (AMD EPYC).", "levels of the glass in the DFT code, once with HSE06 and twice with dielectric-dependent PBE0, 6 runs (96 atoms): 219 to 619 s each on 16 vCPUs (AMD EPYC, Intel Xeon).", "melt and quench of the insulator on the channel with PET-MAD, 10 runs (286 atoms): 1,297 to 4,021 s each on 16 vCPUs (AMD EPYC).", "r²SCAN relaxation of the stack in the DFT code, 10 runs (376 atoms): 356 to 1,114 s each on 16 vCPUs (AMD EPYC, Intel Xeon)."]}